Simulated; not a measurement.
{"formula": "LiMgHgF6", "space_group": "C2/c", "property": "magnetic ordering temperature, exchange couplings and magnons", "method": {"name": "r²SCAN fit to collinear orders' energies, with a classical Monte Carlo", "program": "The DFT code and UppASD 6.0.2", "known_error": "Our tests had too few crystals with such spins to give its error."}, "notes": ["The couplings are from the energies of collinear orders, with the relaxed crystal held. 19 runs were made, in cells of up to 72 atoms. The k-meshes have 24 to 54 points.", "The magnons are from linear spin-wave theory without anisotropy.", "The Curie–Weiss temperature is much rougher than an ordering temperature, and can have the wrong sign where couplings compete.", "A coupling's neighbours are the number of such pairs that an atom of its first site has, on average.", "With the same couplings, quantum spins S would have mean-field and Curie–Weiss temperatures (S + 1)/S times as large as these classical ones.", "The values leave out spin–orbit coupling.", "The remaining notes are on the crystal's structure and ground state.", "r²SCAN can choose the wrong magnetic order, or give one to a crystal that really has none."], "caution": "Some of these results are doubtful; see the notes after them.", "values": {"neel_temperature_K": 35, "mean_field_temperature_K": 47, "curie_weiss_temperature_K": -2.2, "model_keeps_the_order": true, "magnon_bandwidth_meV": 36, "fastest_magnon_speed_km_per_s": 13, "slowest_magnon_speed_km_per_s": 8.6, "mean_spins_with_what_they_induce_μB": {"Hg": 1.0}, "chief_couplings": [{"pair": "Hg–Hg", "distance_Å": 5.14, "neighbours": 2, "spins": "opposed", "J_meV": -0.28}, {"pair": "Hg–Hg", "distance_Å": 6.81, "neighbours": 2, "spins": "opposed", "J_meV": -2.89}, {"pair": "Hg–Hg", "distance_Å": 7.01, "neighbours": 4, "spins": "parallel", "J_meV": 1.44}]}, "structure": {"cell": {"a": 5.142, "b": 8.906, "c": 9.325, "beta": 92.21}, "sites": [["Li", "4e", 0, 0.3335, 0.25], ["Mg", "4e", 0, 0.6758, 0.25], ["Hg", "4a", 0, 0, 0], ["F", "8f", 0.1563, 0.4921, 0.8673], ["F", "8f", 0.1734, 0.1615, 0.8698], ["F", "8f", 0.1906, 0.1873, 0.3575]], "relaxed_in": "r²SCAN", "starting_structure": "a calculated one from the Alexandria database"}, "ground_state": {"method": "r²SCAN", "program": "dft", "energy_above_hull_meV_per_atom": 49, "magnetic_order": "antiferromagnetic"}, "notes_on_the_results": {"notes": ["No d or f shell in it has a moment of over 0.25 μB, so the model takes the atoms with the largest moments for its spins. Such moments needn't act as rigid spins, so its temperatures may be far off.", "They are fitted to E = −Σ J e·e over pairs of unit vectors, so a positive J favours parallel spins. There are 7 couplings, out to 7.0 Å, which take in those of longer bonds. Of the couplings, 4 are too small to tell from none, and taken as none. The fit misses the energies by 0.18 meV per spin, where those energies span 12 meV per spin. So large a misfit could hide weak couplings that matter, so the results are rough.", "All of one atom's couplings add up to: Hg +12.1 meV. In such a sum each counts as positive where it favours this order. In the model, parallel spins lie 6.3 meV per spin above this order, with the structure held.", "In the model this order is stable against every small turn, so no spiral, canting or other order lies lower.", "The remaining notes are on the crystal's structure and ground state.", "The crystal's relaxation began in space group P-31c with 18 atoms in the primitive cell, and didn't keep that symmetry.", "Against the structure on which the magnetic orders were first compared, the lowest one's relaxation strains the crystal by up to 2.4% and shifts atoms by up to 0.15 Å.", "In r²SCAN, a gap as narrow as this crystal's is often half the real one, or less."]}, "run_times": {"this_property": ["r²SCAN single point, 19 runs (spin-polarised): from 17 s (36 atoms, 54 k-points) to 79 s (72 atoms, 24 k-points) on 16 vCPUs, summing to 11 min.", "UppASD, classical Heisenberg Monte Carlo temperature scan with the model's ground state and spin waves (4 spins and 16 couplings per cell, supercells of some thousands of spins): 26 s on 16 vCPUs (AMD EPYC).", "Together these used 3.0 vCPU-hours."]}}